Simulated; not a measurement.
{"material": "amorphous SiO₂/largely crystalline HfO₂ with an oxide layer of 75% Sn and 25% C", "family": "dipole layers between amorphous silica and largely crystalline hafnia", "design": {"dopant": "C", "codopant": "Sn", "share": 75}, "added_cations_1e14_per_cm2": {"C": 1.81, "Sn": 5.44}, "method": "Learned potentials made this structure. NEP89 quenched the two films, and PET-MAD relaxed them, and then, with every mass set to 25 u, melted the middle of the stack at 5000 K, held it at 3200 K for 4.5 ps, cooled it to 1400 K in 9 ps and then to 100 K, and relaxed it. r²SCAN at 500 eV (PAW, Γ point, dipole correction) then relaxed it for up to 12 steps, towards 0.12 eV/Å. Atoms tagged 0 stayed where the potentials put them, and those tagged 2 moved as one body. The undoped stacks' and crystalline oxides' values were calculated beforehand in the DFT code, with the same PAW files. A threshold shift is the vacuum step of a blank, which is the same stack with a layer of HfO₂, less this stack's. In trials with C alone, no chain of bonds joined the silica to the hafnia in 12 of 16 cells. The shift of such a cell is that of two separate faces with the oxide between them, and not of a bonded gate stack. About half of the carbon was free CO₂.", "check_against_measurements": "This method missed its check: for six elements, differences between mean shifts were 0.32 V off, where 0.25 was allowed and predicting no change gives 0.44. That supports a large change's direction, and not its size. The other quantities are unchecked. No measured shift was compared for C. No measured shift was compared for Sn.", "limits": "There is no silicon channel, gate metal or fixed charge, and the layer was put at the interface by hand. The potentials have no explicit long-range electrostatics. PET-MAD's energies favour large dipoles more than r²SCAN's do, so it probably exaggerates differences between layers. The slab's free faces can set its gap. The melt's height is fixed by an assumed volume for each oxide, which the added thickness mostly repeats.", "note": "This is one small glass. Its step scatters from glass to glass by 0.6 to 1.2 V, depending on the layer, so only the mean of many is a prediction. A state's shares are as the DFT code divides it among the atoms, and another division would give other shares.", "zero_of_the_shifts": "The blank only adds HfO₂ to HfO₂, which should shift nothing, yet its vacuum step lies 0.26 ± 0.05 V from that of the stack with no layer, for an unknown cause. So the zero of these shifts is unsure by about that much, and those from the blank were mostly more negative than the measured ones. This layer's mean shift is negative from the blank and positive from the stack with no layer, so the calculation doesn't show which way it moves a threshold.", "threshold_shift_of_all_cells_V": {"mean": -0.036, "standard_error": 0.083, "cells": 109, "mean_from_the_stack_with_no_layer": 0.243}, "r2SCAN": {"vacuum_step_hafnia_less_silica_eV": -2.716, "slab_gap_eV": 2.309, "highest_filled_state_shares": {"Si": 0.03, "O": 0.96, "Hf": 0.0, "Sn": 0.01, "C": 0.0}, "lowest_empty_state_shares": {"Si": 0.01, "O": 0.57, "Hf": 0.05, "Sn": 0.37, "C": 0.0}, "threshold_shift_V": 1.298, "largest_force_left_eV_per_angstrom": 0.106, "dopants": {"C": {"effective_coordination_number": 2.48, "oxygen_bond_angstrom": 1.218, "share_of_its_oxygens_on_Si": 0.0, "share_of_its_oxygens_on_Hf": 0.4}, "Sn": {"effective_coordination_number": 4.8, "oxygen_bond_angstrom": 2.014, "share_of_its_oxygens_on_Si": 0.32, "share_of_its_oxygens_on_Hf": 0.56}}, "Si_O_Si_bridges": 43, "oxygens_on_one_Si": 10, "O_O_bonds": 0}, "structure_from_the_learned_potentials": {"cell_angstrom": [10.5, 10.5, 30.0], "elements": "Si O O Si Si Si Si O O Si Si O Si O O O O O O Si O O Si O O O O Si O Si O Si O O O O O O Si O O O Si O Si O Si Si O Si O Si Si O O Si O O O O O O O Si O Si O O O O O O O O O Hf Hf Hf O O O Hf O Hf O Hf O Hf Hf Hf O O O Hf O O Hf Hf O O Hf Hf O O O Hf O O Hf O O Hf O O O O O Hf Hf O O Hf O O Hf O O Hf Hf O O O O O O O O O O O Hf O O O O O O Sn O O O O O O C Sn Sn Sn Sn O C O Sn O O O O O", "tags": "000110000011010101110110011001011111011101001111100011011110010010101010121212222212222122112112112121211122111211212122112212222111211211211122111111111111111111111111", "positions_angstrom": [[0.76, 0.581, 6.148], [4.452, 4.374, 8.314], [8.65, 3.185, 7.037], [7.429, 5.042, 12.468], [2.933, 5.809, 13.987], [4.683, 7.5, 6.847], [5.706, 1.906, 6.24], [0.191, 9.733, 6.855], [2.17, 0.05, 5.496], [8.631, 1.666, 6.448], [6.501, 7.471, 10.928], [4.909, 7.41, 10.59], [9.533, 9.768, 7.997], [8.817, 2.227, 13.361], [4.379, 6.017, 6.235], [4.226, 5.084, 13.407], [1.183, 1.844, 7.073], [1.596, 0.176, 10.816], [10.26, 3.549, 15.23], [9.169, 1.691, 11.871], [5.341, 3.475, 5.976], [5.896, 10.412, 9.643], [9.938, 4.494, 10.781], [3.704, 10.429, 7.751], [3.813, 7.754, 8.203], [3.614, 9.698, 12.038], [0.59, 5.634, 11.115], [9.352, 4.511, 7.641], [2.787, 3.875, 6.337], [1.224, 3.896, 15.827], [4.206, 8.718, 5.857], [8.814, 3.38, 14.497], [10.097, 9.813, 9.519], [8.21, 4.79, 13.908], [1.97, 4.68, 14.622], [7.909, 1.166, 10.945], [7.197, 1.58, 5.698], [7.076, 8.958, 11.298], [3.333, 4.194, 9.482], [6.75, 6.511, 12.237], [8.646, 0.603, 7.69], [3.872, 3.652, 10.851], [1.56, 3.396, 7.285], [2.054, 3.38, 8.83], [3.562, 7.207, 9.724], [6.447, 3.809, 12.211], [1.294, 7.076, 11.543], [3.066, 0.55, 11.32], [2.277, 7.845, 10.476], [7.62, 7.162, 7.996], [9.89, 1.242, 5.455], [4.726, 0.668, 8.781], [6.702, 0.042, 11.073], [3.33, 1.616, 12.572], [8.622, 8.436, 7.993], [0.236, 9.831, 11.013], [7.216, 6.916, 9.557], [3.775, 1.163, 9.984], [8.617, 5.096, 11.413], [9.582, 4.357, 9.237], [0.354, 4.46, 7.006], [0.242, 8.329, 11.7], [4.675, 0.869, 5.521], [4.265, 4.461, 6.69], [9.949, 0.283, 12.069], [3.661, 10.243, 6.125], [2.937, 5.73, 9.678], [8.454, 5.859, 7.412], [2.106, 6.739, 12.942], [5.608, 1.663, 7.858], [10.091, 2.923, 11.264], [6.298, 7.531, 7.109], [9.799, 5.109, 20.901], [6.356, 1.593, 24.543], [3.795, 7.558, 18.556], [4.918, 1.592, 23.017], [3.159, 0.95, 16.849], [10.173, 5.087, 23.013], [6.03, 10.34, 22.73], [8.801, 5.086, 24.481], [3.504, 6.847, 22.538], [10.168, 1.591, 23.014], [2.02, 8.836, 20.454], [4.916, 8.593, 23.023], [3.502, 10.345, 22.535], [7.503, 10.34, 24.115], [8.762, 3.331, 22.53], [5.673, 8.686, 18.977], [7.506, 6.839, 24.115], [7.507, 3.336, 24.113], [5.703, 8.591, 16.989], [0.263, 0.323, 15.447], [3.545, 8.597, 24.495], [2.413, 6.84, 17.212], [9.824, 1.548, 20.957], [8.756, 6.841, 22.53], [3.228, 10.454, 20.455], [8.363, 10.323, 20.35], [1.104, 8.592, 24.542], [9.126, 6.055, 18.544], [2.253, 6.841, 24.12], [0.441, 4.967, 19.168], [6.039, 3.34, 22.722], [7.27, 8.63, 20.626], [1.846, 0.274, 18.461], [3.173, 6.796, 20.415], [0.79, 3.339, 22.722], [6.362, 5.088, 24.543], [3.102, 3.52, 20.533], [1.623, 3.3, 19.049], [3.364, 5.152, 18.414], [2.255, 3.339, 24.116], [7.33, 4.904, 20.177], [4.558, 8.583, 20.834], [0.782, 6.841, 22.729], [4.349, 0.003, 18.773], [0.78, 10.342, 22.729], [8.294, 6.858, 20.407], [2.251, 10.342, 24.119], [8.797, 8.591, 24.485], [4.208, 3.175, 18.738], [5.789, 1.56, 19.015], [3.546, 1.592, 24.491], [3.511, 3.338, 22.534], [8.469, 3.341, 20.515], [6.031, 6.842, 22.731], [1.11, 5.089, 24.542], [10.167, 8.592, 23.015], [4.922, 5.089, 23.018], [6.453, 5.683, 16.18], [2.084, 1.58, 20.778], [9.782, 8.391, 20.487], [8.753, 10.342, 22.528], [4.431, 5.163, 20.899], [4.682, 1.635, 20.798], [6.357, 8.59, 24.545], [1.347, 6.821, 19.062], [6.699, 6.946, 18.959], [1.104, 1.595, 24.544], [7.329, 1.708, 20.399], [0.706, 8.888, 18.958], [5.016, 2.38, 14.404], [3.55, 5.09, 24.487], [8.796, 1.586, 24.488], [9.016, 9.325, 15.177], [4.307, 4.178, 16.703], [2.039, 2.552, 16.337], [7.287, 5.3, 18.03], [6.918, 10.366, 18.843], [9.651, 3.213, 18.903], [3.471, 6.734, 15.345], [5.922, 0.639, 12.377], [5.538, 8.61, 14.024], [5.111, 1.514, 16.985], [3.978, 4.168, 17.919], [5.948, 3.053, 15.994], [0.538, 1.65, 19.341], [4.604, 3.247, 12.618], [5.522, 7.385, 15.516], [1.277, 8.393, 17.09], [9.892, 10.07, 15.296], [1.902, 5.129, 20.748], [4.575, 10.354, 13.637], [3.442, 10.417, 15.28], [6.685, 3.381, 17.975], [9.837, 10.479, 18.916], [1.125, 5.09, 17.005], [7.846, 2.87, 15.675]]}, "structure_after_r2SCAN": {"cell_angstrom": [10.5, 10.5, 30.0], "elements": "Si O O Si Si Si Si O O Si Si O Si O O O O O O Si O O Si O O O O Si O Si O Si O O O O O O Si O O O Si O Si O Si Si O Si O Si Si O O Si O O O O O O O Si O Si O O O O O O O O O Hf Hf Hf O O O Hf O Hf O Hf O Hf Hf Hf O O O Hf O O Hf Hf O O Hf Hf O O O Hf O O Hf O O Hf O O O O O Hf Hf O O Hf O O Hf O O Hf Hf O O O O O O O O O O O Hf O O O O O O Sn O O O O O O C Sn Sn Sn Sn O C O Sn O O O O O", "tags": "000110000011010101110110011001011111011101001111100011011110010010101010121212222212222122112112112121211122111211212122112212222111211211211122111111111111111111111111", "positions_angstrom": [[0.76, 0.581, 6.148], [4.452, 4.374, 8.314], [8.65, 3.185, 7.037], [7.23, 5.086, 12.392], [2.611, 5.818, 13.907], [4.683, 7.5, 6.847], [5.706, 1.906, 6.24], [0.191, 9.733, 6.855], [2.17, 0.05, 5.496], [8.631, 1.666, 6.448], [6.384, 7.514, 10.891], [4.784, 7.467, 10.596], [9.533, 9.768, 7.997], [8.483, 2.212, 13.364], [4.379, 6.017, 6.235], [3.962, 5.055, 13.531], [1.183, 1.844, 7.073], [1.454, 0.328, 10.715], [9.828, 3.536, 15.206], [9.006, 1.743, 11.897], [5.341, 3.475, 5.976], [5.832, 10.377, 9.657], [9.801, 4.552, 10.792], [3.704, 10.429, 7.751], [3.813, 7.754, 8.203], [3.455, 9.766, 11.896], [0.416, 5.732, 11.09], [9.352, 4.511, 7.641], [2.787, 3.875, 6.337], [0.772, 4.028, 15.679], [4.206, 8.718, 5.857], [8.396, 3.389, 14.47], [10.0, 9.849, 9.536], [7.909, 4.823, 13.866], [1.51, 4.763, 14.434], [7.803, 1.172, 10.94], [7.197, 1.58, 5.698], [7.004, 8.965, 11.318], [3.284, 4.254, 9.432], [6.569, 6.552, 12.208], [8.646, 0.603, 7.69], [3.706, 3.768, 10.856], [1.56, 3.396, 7.285], [2.054, 3.38, 8.83], [3.465, 7.25, 9.692], [6.248, 3.857, 12.108], [1.15, 7.166, 11.447], [2.939, 0.633, 11.192], [2.133, 7.896, 10.361], [7.62, 7.162, 7.996], [9.89, 1.242, 5.455], [4.726, 0.668, 8.781], [6.613, 0.039, 11.09], [3.169, 1.671, 12.469], [8.622, 8.436, 7.993], [0.138, 9.944, 11.007], [7.135, 6.949, 9.546], [3.75, 1.249, 9.928], [8.445, 5.137, 11.369], [9.582, 4.357, 9.237], [0.354, 4.46, 7.006], [0.169, 8.451, 11.701], [4.675, 0.869, 5.521], [4.265, 4.461, 6.69], [9.87, 0.382, 12.097], [3.661, 10.243, 6.125], [2.841, 5.777, 9.599], [8.454, 5.859, 7.412], [1.987, 6.807, 12.812], [5.608, 1.663, 7.858], [9.925, 3.008, 11.371], [6.298, 7.531, 7.109], [9.012, 5.327, 20.664], [5.48, 1.831, 24.305], [3.079, 7.751, 18.372], [4.042, 1.83, 22.779], [2.577, 1.01, 16.631], [9.297, 5.325, 22.775], [5.154, 10.579, 22.492], [7.924, 5.324, 24.243], [2.628, 7.085, 22.3], [9.292, 1.83, 22.776], [1.204, 9.055, 20.204], [4.039, 8.831, 22.785], [2.626, 10.583, 22.297], [6.627, 10.578, 23.877], [7.886, 3.57, 22.292], [4.916, 8.876, 18.771], [6.63, 7.078, 23.877], [6.63, 3.575, 23.875], [4.988, 8.739, 16.795], [0.125, 0.512, 15.245], [2.668, 8.835, 24.257], [1.76, 7.044, 16.977], [9.018, 1.785, 20.704], [7.88, 7.08, 22.292], [2.408, 10.679, 20.203], [7.583, 10.535, 20.11], [0.228, 8.83, 24.304], [8.422, 6.274, 18.306], [1.377, 7.08, 23.882], [-0.309, 5.199, 18.917], [5.163, 3.578, 22.484], [6.47, 8.848, 20.438], [1.084, 0.466, 18.273], [2.363, 7.032, 20.19], [-0.087, 3.578, 22.484], [5.485, 5.326, 24.305], [2.302, 3.745, 20.276], [0.853, 3.509, 18.79], [2.664, 5.331, 18.167], [1.379, 3.578, 23.878], [6.551, 5.16, 19.978], [3.738, 8.833, 20.615], [-0.094, 7.08, 22.491], [3.573, 0.196, 18.521], [-0.096, 10.581, 22.491], [7.524, 7.107, 20.188], [1.375, 10.581, 23.881], [7.92, 8.83, 24.247], [3.527, 3.386, 18.568], [5.028, 1.765, 18.85], [2.67, 1.83, 24.253], [2.635, 3.576, 22.296], [7.676, 3.566, 20.257], [5.155, 7.081, 22.494], [0.233, 5.327, 24.304], [9.291, 8.83, 22.777], [4.046, 5.327, 22.78], [5.969, 5.802, 15.981], [1.262, 1.812, 20.544], [8.983, 8.628, 20.224], [7.876, 10.58, 22.29], [3.617, 5.402, 20.675], [3.854, 1.821, 20.582], [5.48, 8.829, 24.307], [0.612, 7.045, 18.786], [6.006, 7.182, 18.7], [0.227, 1.833, 24.306], [6.54, 1.921, 20.221], [-0.051, 9.104, 18.674], [4.785, 2.377, 14.278], [2.674, 5.329, 24.249], [7.92, 1.825, 24.25], [8.915, 9.481, 14.893], [3.825, 4.399, 16.555], [1.633, 2.734, 16.212], [6.61, 5.491, 17.86], [6.147, 10.572, 18.642], [8.89, 3.454, 18.662], [2.998, 6.814, 15.251], [5.809, 0.644, 12.372], [5.221, 8.681, 13.887], [4.474, 1.714, 16.829], [3.353, 4.372, 17.722], [5.46, 3.2, 15.89], [-0.247, 1.868, 19.082], [4.425, 3.309, 12.56], [5.01, 7.476, 15.353], [0.668, 8.635, 16.84], [9.775, 10.237, 15.053], [1.104, 5.352, 20.486], [4.325, 10.468, 13.522], [3.057, 10.523, 15.076], [6.067, 3.548, 17.883], [9.065, 10.699, 18.67], [0.537, 5.291, 16.759], [7.376, 2.963, 15.644]]}, "run_times": ["melt and quench of 2 cells with the learned potential PET-MAD, 64 runs (168 atoms): 2,251 to 5,944 s each on 4 vCPUs (AMD EPYC, Intel Xeon).", "r²SCAN relaxation, 119 runs (168 atoms): 182 to 920 s each on 16 vCPUs (AMD EPYC, Intel Xeon).", "HSE06 single point, 4 runs (168 atoms): 528 to 928 s each on 16 vCPUs (AMD EPYC, Intel Xeon)."]}